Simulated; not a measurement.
{"formula": "SrCaAg4", "space_group": "Imm2", "property": "relaxed structure and formation energy", "method": {"name": "r²SCAN", "program": "dft", "known_error": "On alloys and other crystals with few anions or none in our tests, it missed measured formation enthalpies by 0.05 eV per atom and volumes by 1.5% on average. Its competing phases and elements may have used one too. Put on one zero, their energies agreed within 0.13 meV per atom in nine of ten, but about one magnetic run in fifty ended in another state."}, "notes": ["A learned potential took the relaxation's first steps, and DFT finished it. No distortion of lower symmetry was looked for, except any that an order of spins or orbitals brings, so the crystal may be unstable against one.", "The hull is built from a list of measured and predicted phases of these elements, in the same method. Most of those were relaxed by a learned potential and then loosely by DFT, which in a few left the potential's cell as it was.", "In our tests the cohesive energies of 22 transition metals missed by 0.4 eV per atom on average, and a compound carries its elements' errors in proportion.", "The states at the Fermi level are averaged over about 0.1 eV.", "A label such as Ag1 counts that element's sites, in the structure's order.", "The formation energy is relative to fcc Sr (ferromagnetic in r²SCAN, unlike the real metal; the moments lower that metal by about 8 meV per Sr atom), fcc Ca and fcc Ag.", "Our list of phases has no other structure of this formula, so none was compared."], "values": {"formation_energy_eV_per_atom": -0.277, "energy_above_hull_meV_per_atom": 7, "cohesive_energy_eV_per_atom": 2.84, "band_gap_eV": 0.0, "states_at_fermi_level_per_eV_per_atom": 0.36, "unenhanced_sommerfeld_coefficient_mJ_per_K2_per_mol_of_atoms": 0.85, "density_g_per_cm3": 6.37, "volume_Å3_per_atom": 24.31, "magnetic_order": "none", "dimensions_of_bonding": 3, "is_polar": true, "nearest_neighbours_Å": {"Ag–Ag": 2.77, "Ca–Ag": 3.25, "Sr–Ag": 3.27}, "neighbours": {"Sr": "12 Ag (2 at 3.27, 4 at 3.30 and 6 at 3.45 Å) and 2 Ca at 3.83 Å", "Ca": "12 Ag at 3.25 to 3.44 Å and 2 Sr at 3.83 Å", "Ag1": "4 Ag (2 at 2.77, 1 at 2.78 and 1 at 2.90 Å), 3 Ca (2 at 3.25 and 1 at 3.34 Å) and 3 Sr at 3.45 Å", "Ag2": "4 Ag (2 at 2.77, 1 at 2.78 and 1 at 2.97 Å), 3 Sr (1 at 3.27 and 2 at 3.30 Å) and 3 Ca (1 at 3.41 and 2 at 3.44 Å)"}, "lowest_mixture_of_other_formulas": [{"formula": "CaAg2", "space_group": "Imma", "share_of_atoms": 0.5, "formation_energy_eV_per_atom": -0.28, "structure_is_from": "the Materials Project"}, {"formula": "SrAg2", "space_group": "Imma", "share_of_atoms": 0.5, "formation_energy_eV_per_atom": -0.287, "structure_is_from": "the Materials Project"}], "energy_above_that_mixture_meV_per_atom": 7}, "structure": {"cell": {"a": 4.769, "b": 7.524, "c": 8.131}, "sites": [["Sr", "2a", 0, 0, 0], ["Ca", "2b", 0, 0.5, 0.0897], ["Ag", "4d", 0, 0.1927, 0.3853], ["Ag", "4d", 0, 0.3025, 0.7118]], "relaxed_in": "r²SCAN", "before_relaxation": {"source": "a calculated one from the Alexandria database", "space_group": "Imm2", "cell": {"a": 4.743, "b": 7.543, "c": 8.381}, "sites": [["Sr", "2a", 0, 0, 0], ["Ca", "2b", 0, 0.5, 0.0877], ["Ag", "4d", 0, 0.1959, 0.3842], ["Ag", "4d", 0, 0.2959, 0.7075]]}}, "notes_on_the_results": {"notes": ["The relaxed crystal is itself among the listed phases, one from Alexandria.", "No lower state came from starting with parallel spins."]}, "run_times": {"relaxation_and_ground_state": ["The learned potential PET-MAD, first guess at the structure, which DFT may not use (6 atoms): 14 s on 4 vCPUs (AMD EPYC).", "r²SCAN single point, 5 runs (6 atoms): from 9 s (256 k-points, light settings) to 24 s (576 k-points) on 4 vCPUs (AMD EPYC), summing to 80 s.", "r²SCAN relaxation (6 atoms, 288 k-points, 4 steps): 22 s on 4 vCPUs (AMD EPYC).", "r²SCAN single point with band energies (6 atoms, 320 k-points, bands at 231 k-points): 14 s on 16 vCPUs (AMD EPYC).", "Together these used 11 vCPU-minutes."]}}